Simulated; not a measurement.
{"material": "amorphous Al₁O₁.₀₉N₀.₂₇ on monolayer WSe₂", "family": "amorphous insulators on monolayer channels", "design": {"channel": "WSe2", "host": "Al", "guest": null, "share": 0.3, "nitrogen": 0.2}, "what": "one periodic stack of amorphous Al₁O₁.₀₉N₀.₂₇ and monolayer WSe₂, with two interfaces", "formula": "Al64W12H8N18O73Se24", "method": "A stack is periodic, with one perfect trigonal prismatic sheet of 12 formula units between the two faces of a film of the insulator. The film was melted and quenched alone by the learned potential PET-MAD, with every mass set to 25 u, and four hydrogens on each face, which extra anions balance (two H₂O in an oxide). Restraints kept it within 21 Å, the anions apart, and each hydrogen on an anion near its face. That potential, with D3's dispersion, laid the sheet on the film and set the stack's height. Then r²SCAN+rVV10 relaxed its atoms for up to about eight steps at Γ, and r²SCAN at one other k-point lined up the sheet and the film's middle by the potentials at their atoms. The insulator's edges are medians over 6 cells of the glass alone, which PET-MAD quenched and r²SCAN relaxed. They are from PBE0 with 1/ε∞ of exact exchange, in one snapshot of PET-MAD's zero-point and 300 K vibrations. The sheet is cut from the 2H crystal, as r²SCAN+rVV10 relaxes that. Its edges are the free sheet's in HSE06, each moved as spin–orbit coupling moves r²SCAN's. The code is our DFT code, but for the crystal, the spin–orbit shifts and the glass's ε∞, which are VASP's.", "check_against_measurements": {"summary": "This method failed its check, against 20 barriers for holes by photoemission on MoS₂ and WS₂ of one or more layers. A change of insulator was 1.31 eV off (root mean square), where 0.5 was allowed and predicting no change gives 1.28. The values were 1.0 eV off, and the worst, one each of TiO₂ and ZnO, 2.5 eV. Three changes of channel on silica were 0.95 eV off, against 0.57. Six conduction edges by internal photoemission were from 0.4 eV too low to 1.4 eV too high. These figures are from before hydrogen was tethered to the anions in the melt. The channel's gap, which the barrier for electrons subtracts, is unchecked, as are the density, the permittivity and the bonds.", "properties": {}}, "caveats": ["The barriers rest on the dipoles of the film's faces, which the potential and the assumed amount of hydrogen set, and the standard errors leave that out. The potential feels no long-range field, and nothing keeps a film unpolarised. So a stack's barriers are for the film's middle, between faces whose own can differ by 2 eV. An insulator that is grown on a sheet may meet it quite differently, and its screening of the sheet's gap isn't included.", "A stack has a gap if r²SCAN gives it over 0.3 eV at its one k-point. The others are averaged in, and the mean is unsound if they are the majority.", "By our own rule, a cell is partly crystallised if its cations' strongest Bragg peak is over half a perfect crystal's. Glassy ones have 0.15 to 0.4 of it, and some lie between.", "The hybrid's gaps of these glasses can miss those of real films by about 2 eV either way. Silica's is 9.9 eV against a measured 8.9 (Afanas'ev and Stesmans, 2000).", "The quick quench leaves defects in some films, such as molecules of water, or silicon with under four anions."], "this_stack": {"electron_barrier_ev": 1.375, "hole_barrier_ev": 2.785, "r2scan_gap_at_one_k_point_ev": 2.203}, "mean_of_all_stacks": {"electron_barrier_ev": 1.09, "hole_barrier_ev": 3.073, "percent_with_a_gap": 100.0}, "partly_crystallised": false, "strongest_bragg_peak_of_the_cations": 0.202, "closest_pair_across_without_hydrogen": {"atoms": "Se–O", "angstrom": 2.85}, "hydrogens_on_no_anion": 0, "oxygens_with_two_or_more_hydrogens": 0, "quench_ps": 14.4, "structure_from_learned_potential": {"lattice_angstrom": [[11.424, 0.0, 0.0], [-5.712, 9.894, 0.0], [0.0, 0.0, 26.105]], "sites_fractional": [["W", 0.2022, 0.6657, 0.0672], ["Se", 0.8687, 0.3331, 0.0023], ["Se", 0.8685, 0.3336, 0.1303], ["W", 0.3691, 0.0005, 0.0675], ["Se", 0.0368, 0.6669, 0.003], ["Se", 0.0349, 0.6663, 0.1303], ["W", 0.2019, 0.1672, 0.0674], ["Se", 0.8692, 0.8333, 0.0026], ["Se", 0.8695, 0.833, 0.1296], ["W", 0.3674, 0.4978, 0.0668], ["Se", 0.0358, 0.1663, 0.0029], ["Se", 0.0341, 0.1662, 0.1307], ["W", 0.5375, 0.8341, 0.0678], ["Se", 0.2017, 0.4993, 0.0034], ["Se", 0.2013, 0.4988, 0.1307], ["W", 0.5352, 0.3328, 0.0666], ["Se", 0.2029, 0.0016, 0.004], ["Se", 0.2012, 0.9994, 0.1308], ["W", 0.703, 0.6657, 0.0663], ["Se", 0.3682, 0.3322, 0.003], ["Se", 0.3692, 0.3331, 0.1309], ["W", 0.8693, 0.0003, 0.0665], ["Se", 0.535, 0.6666, 0.0038], ["Se", 0.5354, 0.6645, 0.1301], ["W", 0.7022, 0.168, 0.0663], ["Se", 0.3719, 0.8332, 0.0053], ["Se", 0.369, 0.8329, 0.1312], ["W", 0.8682, 0.4991, 0.0663], ["Se", 0.5342, 0.165, 0.0028], ["Se", 0.5356, 0.167, 0.1309], ["W", 0.036, 0.8336, 0.0664], ["Se", 0.7018, 0.4989, 0.0025], ["Se", 0.7023, 0.4997, 0.1302], ["W", 0.0346, 0.3326, 0.0666], ["Se", 0.702, 0.9995, 0.0032], ["Se", 0.7041, 0.0034, 0.1299], ["O", 0.9205, 0.858, 0.4043], ["O", 0.2034, 0.9157, 0.7444], ["Al", 0.9569, 0.2839, 0.3746], ["O", 0.645, 0.2796, 0.6044], ["Al", 0.4496, 0.4189, 0.3975], ["Al", 0.813, 0.9955, 0.5365], ["O", 0.9278, 0.3083, 0.4421], ["Al", 0.418, 0.4852, 0.2906], ["Al", 0.051, 0.8862, 0.6145], ["O", 0.0876, 0.6168, 0.5933], ["Al", 0.7617, 0.5225, 0.4189], ["O", 0.5716, 0.4776, 0.2662], ["Al", 0.2301, 0.5166, 0.3916], ["Al", 0.9927, 0.5731, 0.3426], ["N", 0.6551, 0.1825, 0.4996], ["Al", 0.123, 0.4673, 0.8183], ["O", 0.7486, 0.584, 0.4774], ["Al", 0.9633, 0.613, 0.6314], ["O", 0.5836, 0.751, 0.6233], ["Al", 0.3245, 0.4173, 0.7889], ["O", 0.0913, 0.394, 0.5459], ["Al", 0.0135, 0.6384, 0.5326], ["O", 0.1893, 0.4167, 0.4521], ["Al", 0.1577, 0.7656, 0.8724], ["Al", 0.6544, 0.7751, 0.2804], ["Al", 0.1908, 0.1151, 0.5108], ["Al", 0.1968, 0.8029, 0.693], ["O", 0.0116, 0.7751, 0.8565], ["O", 0.0637, 0.467, 0.3608], ["Al", 0.3928, 0.1883, 0.8254], ["Al", 0.3187, 0.4448, 0.4992], ["O", 0.7637, 0.2579, 0.7193], ["N", 0.2132, 0.9032, 0.3973], ["O", 0.5377, 0.3548, 0.541], ["Al", 0.2267, 0.2816, 0.344], ["O", 0.735, 0.9015, 0.3304], ["Al", 0.5255, 0.3432, 0.6105], ["O", 0.6, 0.4728, 0.6556], ["Al", 0.413, 0.6941, 0.743], ["Al", 0.7508, 0.0067, 0.8436], ["O", 0.6041, 0.0141, 0.8739], ["O", 0.4761, 0.6758, 0.8787], ["Al", 0.8645, 0.8582, 0.3417], ["O", 0.694, 0.3182, 0.8205], ["O", 0.2565, 0.369, 0.7249], ["Al", 0.868, 0.7745, 0.8335], ["N", 0.929, 0.7204, 0.5859], ["O", 0.7914, 0.0095, 0.425], ["Al", 0.5788, 0.6195, 0.6598], ["Al", 0.6925, 0.0021, 0.3716], ["O", 0.7533, 0.4879, 0.7549], ["O", 0.1905, 0.4941, 0.6319], ["Al", 0.8387, 0.7264, 0.525], ["N", 0.3373, 0.2256, 0.3767], ["O", 0.6472, 0.6498, 0.5463], ["N", 0.6268, 0.9184, 0.5505], ["Al", 0.082, 0.1571, 0.8287], ["O", 0.0572, 0.2169, 0.3563], ["N", 0.1108, 0.2309, 0.641], ["O", 0.0014, 0.7584, 0.4904], ["O", 0.3458, 0.8056, 0.7221], ["Al", 0.0369, 0.3063, 0.4878], ["Al", 0.8192, 0.376, 0.769], ["Al", 0.9219, 0.9864, 0.4491], ["Al", 0.7483, 0.2656, 0.6522], ["O", 0.1673, 0.3336, 0.8256], ["O", 0.7324, 0.9223, 0.6979], ["O", 0.0976, 0.7183, 0.3108], ["O", 0.9795, 0.4242, 0.7863], ["O", 0.9337, 0.6248, 0.3979], ["N", 0.4575, 0.4657, 0.4622], ["Al", 0.7011, 0.2974, 0.3433], ["Al", 0.1723, 0.8895, 0.3231], ["N", 0.21, 0.1104, 0.8566], ["O", 0.1074, 0.0621, 0.4515], ["O", 0.1139, 0.1163, 0.7636], ["O", 0.2627, 0.8833, 0.919], ["Al", 0.7036, 0.5362, 0.3127], ["O", 0.3445, 0.132, 0.4796], ["N", 0.1591, 0.594, 0.8742], ["O", 0.5204, 0.9478, 0.376], ["O", 0.2434, 0.282, 0.5324], ["O", 0.3005, 0.6853, 0.4139], ["Al", 0.0318, 0.7926, 0.4251], ["O", 0.8185, 0.4702, 0.3181], ["Al", 0.3373, 0.6844, 0.8466], ["N", 0.3013, 0.5718, 0.7915], ["Al", 0.2595, 0.0801, 0.4191], ["O", 0.7588, 0.8508, 0.8536], ["N", 0.3332, 0.84, 0.8326], ["O", 0.8747, 0.4704, 0.5282], ["O", 0.9298, 0.1525, 0.709], ["Al", 0.7699, 0.3157, 0.5539], ["Al", 0.0739, 0.9537, 0.7394], ["O", 0.3765, 0.1923, 0.6263], ["Al", 0.0466, 0.3371, 0.6096], ["N", 0.028, 0.934, 0.3053], ["Al", 0.9558, 0.0673, 0.6519], ["O", 0.2184, 0.8925, 0.636], ["O", 0.4562, 0.0977, 0.7808], ["Al", 0.7512, 0.2329, 0.4374], ["Al", 0.3672, 0.8691, 0.4059], ["Al", 0.8271, 0.8453, 0.713], ["O", 0.701, 0.0701, 0.7878], ["O", 0.851, 0.8811, 0.5054], ["O", 0.924, 0.1085, 0.8496], ["O", 0.7666, 0.709, 0.305], ["N", 0.7709, 0.1918, 0.3635], ["Al", 0.7507, 0.0884, 0.721], ["O", 0.382, 0.4111, 0.6159], ["Al", 0.5474, 0.7277, 0.556], ["O", 0.7073, 0.3501, 0.4114], ["O", 0.4366, 0.0461, 0.5554], ["O", 0.4183, 0.8838, 0.4743], ["Al", 0.3004, 0.4528, 0.6635], ["O", 0.7307, 0.6796, 0.6966], ["O", 0.9141, 0.851, 0.7715], ["Al", 0.3207, 0.7054, 0.4823], ["O", 0.0281, 0.6898, 0.6905], ["O", 0.4716, 0.1374, 0.8726], ["Al", 0.6362, 0.4443, 0.807], ["O", 0.4889, 0.6525, 0.2753], ["O", 0.1623, 0.646, 0.5071], ["O", 0.8429, 0.0033, 0.6029], ["N", 0.4508, 0.3654, 0.8067], ["Al", 0.3498, 0.9225, 0.7721], ["Al", 0.3124, 0.0328, 0.5974], ["N", 0.1601, 0.0395, 0.5738], ["Al", 0.4977, 0.1954, 0.5136], ["O", 0.7268, 0.8645, 0.2252], ["N", 0.9931, 0.9383, 0.676], ["Al", 0.5886, 0.5076, 0.5058], ["Al", 0.5412, 0.9957, 0.5195], ["Al", 0.7496, 0.5336, 0.6924], ["Al", 0.1982, 0.5693, 0.5657], ["Al", 0.6095, 0.7072, 0.833], ["O", 0.7016, 0.6157, 0.8316], ["O", 0.5628, 0.2675, 0.308], ["O", 0.9509, 0.1331, 0.5047], ["O", 0.6291, 0.5085, 0.3751], ["Al", 0.3881, 0.1905, 0.3118], ["O", 0.6666, 0.074, 0.658], ["Al", 0.6716, 0.9349, 0.6283], ["O", 0.8312, 0.464, 0.6577], ["N", 0.3383, 0.466, 0.3562], ["O", 0.3036, 0.0252, 0.2936], ["O", 0.5606, 0.7591, 0.7798], ["N", 0.3691, 0.6186, 0.5325], ["Al", 0.6029, 0.1369, 0.8248], ["Al", 0.2479, 0.2341, 0.6003], ["O", 0.3169, 0.2981, 0.2832], ["Al", 0.4197, 0.9663, 0.8872], ["Al", 0.1044, 0.225, 0.7158], ["O", 0.4352, 0.5989, 0.6939], ["O", 0.8721, 0.2839, 0.6042], ["H", 0.67, 0.8206, 0.1966], ["H", 0.5507, 0.3854, 0.2593], ["H", 0.0061, 0.9029, 0.268], ["H", 0.0734, 0.0363, 0.3022], ["H", 0.2341, 0.1385, 0.8942], ["H", 0.1338, 0.5486, 0.9093], ["H", 0.165, 0.0072, 0.8597], ["H", 0.4908, 0.6761, 0.9155]]}, "structure_after_r2scan": {"lattice_angstrom": [[11.424, 0.0, 0.0], [-5.712, 9.894, 0.0], [0.0, 0.0, 26.105]], "sites_fractional": [["W", 0.2629, 0.711, 0.0681], ["Se", 0.9298, 0.3783, 0.004], ["Se", 0.9292, 0.377, 0.1323], ["W", 0.4295, 0.0449, 0.0681], ["Se", 0.0945, 0.7095, 0.0049], ["Se", 0.0964, 0.7114, 0.1322], ["W", 0.2631, 0.2111, 0.0685], ["Se", 0.93, 0.8776, 0.0035], ["Se", 0.9295, 0.8773, 0.132], ["W", 0.4287, 0.5433, 0.0677], ["Se", 0.0968, 0.211, 0.0041], ["Se", 0.0959, 0.2107, 0.1322], ["W", 0.5974, 0.8777, 0.0683], ["Se", 0.2622, 0.544, 0.0041], ["Se", 0.2629, 0.5441, 0.1321], ["W", 0.5959, 0.3777, 0.068], ["Se", 0.2628, 0.0454, 0.0043], ["Se", 0.2628, 0.0441, 0.1324], ["W", 0.7632, 0.7111, 0.0679], ["Se", 0.4289, 0.3766, 0.0038], ["Se", 0.4297, 0.378, 0.1323], ["W", 0.93, 0.0439, 0.0678], ["Se", 0.5959, 0.7107, 0.004], ["Se", 0.5952, 0.7093, 0.1315], ["W", 0.7629, 0.2117, 0.0676], ["Se", 0.4318, 0.8781, 0.0049], ["Se", 0.4302, 0.878, 0.1321], ["W", 0.9287, 0.5436, 0.0686], ["Se", 0.5961, 0.2113, 0.0037], ["Se", 0.5963, 0.2113, 0.132], ["W", 0.0964, 0.8781, 0.0679], ["Se", 0.7631, 0.544, 0.0041], ["Se", 0.7621, 0.5445, 0.1323], ["W", 0.0959, 0.3774, 0.0681], ["Se", 0.7634, 0.0445, 0.0038], ["Se", 0.7639, 0.0462, 0.1311], ["O", 0.904, 0.8445, 0.4037], ["O", 0.1911, 0.9048, 0.7449], ["Al", 0.9414, 0.2725, 0.3735], ["O", 0.6302, 0.2692, 0.604], ["Al", 0.4351, 0.4097, 0.3964], ["Al", 0.7986, 0.9847, 0.5361], ["O", 0.9118, 0.2967, 0.441], ["Al", 0.4056, 0.4763, 0.289], ["Al", 0.0358, 0.8759, 0.6146], ["O", 0.0722, 0.6045, 0.5926], ["Al", 0.7461, 0.512, 0.4183], ["O", 0.5592, 0.4666, 0.2659], ["Al", 0.2151, 0.5055, 0.3905], ["Al", 0.9775, 0.562, 0.3421], ["N", 0.6398, 0.1712, 0.4989], ["Al", 0.1109, 0.4578, 0.8173], ["O", 0.7335, 0.5747, 0.4767], ["Al", 0.9511, 0.6027, 0.632], ["O", 0.5686, 0.742, 0.6232], ["Al", 0.3126, 0.4068, 0.7887], ["O", 0.0757, 0.3805, 0.5455], ["Al", 0.9977, 0.6254, 0.5321], ["O", 0.1738, 0.4051, 0.4511], ["Al", 0.1476, 0.7564, 0.8742], ["Al", 0.6448, 0.7646, 0.277], ["Al", 0.1756, 0.1027, 0.51], ["Al", 0.1859, 0.7931, 0.6933], ["O", 0.0033, 0.7704, 0.8581], ["O", 0.0484, 0.4561, 0.3601], ["Al", 0.381, 0.1777, 0.8263], ["Al", 0.3028, 0.4322, 0.4985], ["O", 0.747, 0.2476, 0.7194], ["N", 0.197, 0.8922, 0.3965], ["O", 0.5227, 0.344, 0.5402], ["Al", 0.2126, 0.2723, 0.3422], ["O", 0.7176, 0.891, 0.328], ["Al", 0.5094, 0.3322, 0.6097], ["O", 0.5842, 0.4618, 0.6549], ["Al", 0.4021, 0.6837, 0.743], ["Al", 0.7391, 0.997, 0.8439], ["O", 0.5941, 0.0048, 0.8745], ["O", 0.4662, 0.669, 0.8782], ["Al", 0.8477, 0.8495, 0.3415], ["O", 0.6825, 0.3089, 0.8208], ["O", 0.2436, 0.3579, 0.7244], ["Al", 0.8576, 0.7652, 0.8347], ["N", 0.9143, 0.709, 0.5863], ["O", 0.7768, 0.9954, 0.4227], ["Al", 0.5647, 0.6096, 0.6592], ["Al", 0.6766, 0.9909, 0.3704], ["O", 0.7382, 0.4774, 0.7546], ["O", 0.1748, 0.4808, 0.6314], ["Al", 0.8243, 0.7153, 0.5251], ["N", 0.323, 0.2165, 0.3756], ["O", 0.6317, 0.638, 0.5467], ["N", 0.6123, 0.9078, 0.55], ["Al", 0.0695, 0.1474, 0.8287], ["O", 0.0435, 0.2078, 0.355], ["N", 0.0937, 0.216, 0.641], ["O", 0.9864, 0.7464, 0.4901], ["O", 0.3346, 0.7959, 0.7228], ["Al", 0.0207, 0.2953, 0.4868], ["Al", 0.8063, 0.3674, 0.7687], ["Al", 0.9059, 0.9733, 0.4484], ["Al", 0.7331, 0.2556, 0.6521], ["O", 0.1544, 0.3237, 0.8249], ["O", 0.7298, 0.9186, 0.696], ["O", 0.0823, 0.7073, 0.3104], ["O", 0.9671, 0.4154, 0.7853], ["O", 0.9184, 0.6129, 0.3975], ["N", 0.443, 0.4567, 0.4612], ["Al", 0.686, 0.2869, 0.3421], ["Al", 0.1551, 0.8783, 0.3221], ["N", 0.1972, 0.0996, 0.8568], ["O", 0.0914, 0.0498, 0.4507], ["O", 0.1002, 0.1055, 0.7636], ["O", 0.2557, 0.8697, 0.9216], ["Al", 0.6915, 0.5282, 0.3119], ["O", 0.3297, 0.121, 0.4784], ["N", 0.1456, 0.5832, 0.8737], ["O", 0.5051, 0.939, 0.3765], ["O", 0.2284, 0.2694, 0.5316], ["O", 0.2848, 0.6741, 0.4131], ["Al", 0.0164, 0.7811, 0.4248], ["O", 0.8041, 0.4597, 0.3171], ["Al", 0.3239, 0.6738, 0.8472], ["N", 0.2911, 0.5625, 0.7917], ["Al", 0.2444, 0.0701, 0.4178], ["O", 0.748, 0.8414, 0.8534], ["N", 0.3215, 0.8306, 0.8336], ["O", 0.8583, 0.4579, 0.5272], ["O", 0.9177, 0.1488, 0.71], ["Al", 0.7542, 0.3037, 0.5533], ["Al", 0.0616, 0.943, 0.7398], ["O", 0.3611, 0.1808, 0.6255], ["Al", 0.031, 0.3233, 0.6094], ["N", 0.0107, 0.9232, 0.3044], ["Al", 0.9343, 0.053, 0.6541], ["O", 0.205, 0.8826, 0.6365], ["O", 0.4437, 0.0876, 0.7817], ["Al", 0.7354, 0.2232, 0.4364], ["Al", 0.3506, 0.858, 0.4055], ["Al", 0.8142, 0.8327, 0.7139], ["O", 0.688, 0.0593, 0.7879], ["O", 0.8356, 0.8694, 0.5051], ["O", 0.9117, 0.0996, 0.8496], ["O", 0.7546, 0.7005, 0.3037], ["N", 0.7557, 0.1809, 0.3622], ["Al", 0.7378, 0.0803, 0.7212], ["O", 0.3655, 0.3982, 0.6153], ["Al", 0.5322, 0.7167, 0.5557], ["O", 0.6903, 0.3391, 0.4104], ["O", 0.422, 0.0356, 0.5547], ["O", 0.4009, 0.8715, 0.4742], ["Al", 0.2861, 0.4417, 0.663], ["O", 0.7154, 0.6682, 0.6965], ["O", 0.902, 0.839, 0.7721], ["Al", 0.3041, 0.6929, 0.4816], ["O", 0.0183, 0.6772, 0.6911], ["O", 0.4597, 0.126, 0.8736], ["Al", 0.6238, 0.4345, 0.8075], ["O", 0.479, 0.643, 0.2725], ["O", 0.1451, 0.631, 0.506], ["O", 0.8293, 0.9934, 0.6023], ["N", 0.4383, 0.3543, 0.807], ["Al", 0.3377, 0.9124, 0.7728], ["Al", 0.2977, 0.0212, 0.597], ["N", 0.1452, 0.0271, 0.5731], ["Al", 0.4826, 0.1848, 0.5127], ["O", 0.7318, 0.8574, 0.2235], ["N", 0.9798, 0.9272, 0.6766], ["Al", 0.5736, 0.4974, 0.5052], ["Al", 0.5255, 0.9844, 0.5189], ["Al", 0.7327, 0.5216, 0.6919], ["Al", 0.1821, 0.5562, 0.5651], ["Al", 0.5993, 0.698, 0.8325], ["O", 0.6912, 0.6059, 0.8323], ["O", 0.5472, 0.2543, 0.3068], ["O", 0.9345, 0.1218, 0.5037], ["O", 0.6153, 0.4992, 0.374], ["Al", 0.3729, 0.1801, 0.3104], ["O", 0.6524, 0.0631, 0.6581], ["Al", 0.658, 0.9254, 0.6274], ["O", 0.8165, 0.454, 0.6577], ["N", 0.3247, 0.4572, 0.3546], ["O", 0.286, 0.0144, 0.2929], ["O", 0.553, 0.7479, 0.7779], ["N", 0.3536, 0.6068, 0.5319], ["Al", 0.591, 0.1275, 0.8257], ["Al", 0.231, 0.2206, 0.5998], ["O", 0.3036, 0.2895, 0.2816], ["Al", 0.4101, 0.9552, 0.8885], ["Al", 0.0912, 0.2141, 0.7156], ["O", 0.4208, 0.5875, 0.6933], ["O", 0.8568, 0.2727, 0.6041], ["H", 0.7363, 0.9429, 0.2199], ["H", 0.5392, 0.3752, 0.2585], ["H", 0.9848, 0.888, 0.2677], ["H", 0.0577, 0.0252, 0.2998], ["H", 0.2206, 0.1275, 0.8944], ["H", 0.1162, 0.5345, 0.9079], ["H", 0.1509, 0.9962, 0.8595], ["H", 0.4875, 0.6788, 0.9145]]}, "definitions": "The barrier for holes is the channel's valence edge less the insulator's, and that for electrons is the insulator's conduction edge less the channel's. By our own rule, the glass's valence edge passes over one filled level for every 20 anions, which in oxides usually puts it 0.2 to 0.7 eV under the highest, and with nitrogen can put it further. Its conduction edge passes over up to as many empty levels that are spread over fewer than ten atoms.", "run_times": ["r²SCAN and HSE06 on the channel in our DFT code, 2 runs (3 to 12 atoms): 24 to 45 s each on 16 vCPUs (AMD EPYC, Intel Xeon).", "melt, quench and vibrations of the glass with PET-MAD, 6 runs (130 atoms): 1,934 to 3,005 s each on 4 vCPUs (AMD EPYC).", "r²SCAN relaxation of the glass in our DFT code, 6 runs (130 atoms): 76 to 394 s each on 16 vCPUs (AMD EPYC, Intel Xeon).", "levels of the glass in our DFT code, once with HSE06 and twice with dielectric-dependent PBE0, 6 runs (130 atoms): 138 to 437 s each on 16 vCPUs (AMD EPYC, Intel Xeon).", "melt and quench of the film with PET-MAD, 16 runs (163 atoms): 1,079 to 4,240 s each on 4 vCPUs (AMD EPYC, Intel Xeon).", "relaxation of the sheet on the film with PET-MAD and D3, 16 runs (199 atoms): 601 to 981 s each on 4 vCPUs (AMD EPYC).", "r²SCAN+rVV10 relaxation of the stack in our DFT code, 16 runs (199 atoms): 67 to 233 s each on 16 vCPUs (AMD EPYC, Intel Xeon)."]}